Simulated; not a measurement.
{"formula": "Zr3Ni4Bi4", "space_group": "I-42m", "property": "orbital make-up of the electronic states", "method": {"name": "r²SCAN, with Löwdin's projections of the states", "program": "our DFT code", "known_error": "In our tests on 61 crystals, our DFT code and VASP agreed within 0.05 eV on a centre and 1 point on a share nine times in ten, but another choice of orbitals often changes a share by 10 to 60% of itself, and typically moves a centre by 0.1 eV, or by 0.3 for an early metal's d and 0.7 for a metal's p."}, "notes": ["Our DFT code projects the states on free atoms' orbitals, made orthogonal by Löwdin's method, and our own script averages over energy, so counts and shares are approximate.", "A shell's centre is the mean energy of the middle 80% of its filled states, over all its element's atoms, and its marks are the means around their 10% and 90% points. Its count includes its share of the bonds, so a formally empty shell has one too.", "Energies are from the valence-band top, and states are counted down to −12 eV, or −17 for Zr 4d, Bi 6s and Bi 6p. A shell may have gaps between its marks, so its centre is a mean and needn't be a level. Weight in a distant band can pull a mark far out, and the centre too.", "The shares of the highest filled and the lowest empty state are means over any states that are degenerate with them. Those within 0.3 eV can differ, since a flatter band nearby can outweigh that state.", "The rest of the states lies in shells that aren't named, such as most elements' outer s, or in no orbital, as between the atoms. Most metals' empty p shells aren't projected on, so their neighbours' counts and shares take in part of that weight.", "These states are calculated without spin–orbit coupling, which would split Bi 6p."], "caution": "The crystal's structure or ground state is in some doubt; see the notes after the results.", "structure": {"cell": {"a": 6.205, "c": 12.228}, "sites": [["Zr", "2a", 0, 0, 0], ["Zr", "4d", 0, 0.5, 0.25], ["Ni", "8i", 0.2345, 0.2345, 0.1301], ["Bi", "4c", 0, 0.5, 0], ["Bi", "4e", 0, 0, 0.2682]], "relaxed_in": "r²SCAN", "starting_structure": "a calculated one from the Open Quantum Materials Database"}, "values": {"filled_shells": {"Zr 4d": {"electrons_per_atom": 3.1, "centre_eV": -2.17, "lower_mark_eV": -5.6, "upper_mark_eV": -0.4}, "Ni 3d": {"electrons_per_atom": 8.9, "centre_eV": -1.86, "lower_mark_eV": -3.0, "upper_mark_eV": -0.9}, "Bi 6s": {"electrons_per_atom": 1.7, "centre_eV": -11.21, "lower_mark_eV": -11.8, "upper_mark_eV": -8.7}, "Bi 6p": {"electrons_per_atom": 3.7, "centre_eV": -2.95, "lower_mark_eV": -4.9, "upper_mark_eV": -0.7}}, "shares_within_0.3_eV_of_the_valence_band_top_percent": {"Zr 4d": 46, "Bi 6p": 25, "Ni 3d": 22, "the rest": 7}, "shares_within_0.3_eV_of_the_conduction_band_bottom_percent": {"Zr 4d": 40, "Ni 3d": 36, "Bi 6p": 17, "Bi 6s": 2, "the rest": 5}, "shares_of_the_highest_filled_state_percent": {"Zr 4d": 42, "Bi 6p": 36, "Ni 3d": 14, "the rest": 8}, "shares_of_the_lowest_empty_state_percent": {"Ni 3d": 43, "Zr 4d": 30, "Bi 6p": 13, "Bi 6s": 6, "the rest": 8}}, "ground_state": {"method": "r²SCAN", "program": "our DFT code", "energy_above_hull_meV_per_atom": 0, "magnetic_order": "none"}, "notes_on_the_results": {"notes": ["The remaining notes are on the crystal's structure and ground state.", "Spin–orbit coupling narrows the gap in r²SCAN little, if at all. In our tests on such compounds of Pb, Bi or Po, that gap was typically 20 to 30% narrower than HSE06's, which may itself be too wide."]}, "run_times": {"this_property": ["Our DFT code, r²SCAN single point with density of states (11 atoms, 6×6×6 k-mesh, 10×10×10 k-mesh for the density of states): 32 s on 16 vCPUs (AMD EPYC)."]}}